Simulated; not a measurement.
{"formula": "SbTeCl", "space_group": "P6_3mc", "property": "Mössbauer parameters", "of": {"nucleus": "121Sb"}, "method": {"name": "r²SCAN+rVV10", "program": "dft", "known_error": "In our tests its isomer shifts missed 16 measured ones by 0.5 mm/s on average, and its quadrupole couplings missed 83 measured ones of various elements, three of them Sb's, by 10% in the median."}, "notes": ["The parameters are for atoms at rest. Velocities are for the γ ray of 37.13 keV. The coupling is eQVzz, for the ground level's tabulated quadrupole moment Q of −543 mb (Stone, IAEA, INDC(NDS)-0833, 2021).", "The isomer shift is against InSb, from the density at the nucleus by a straight line that is fitted to the measured shifts of 16 sites. In our tests that line put InSb itself at +0.47 mm/s, and not at zero. How well it ranks similar crystals hasn't been tested.", "Spin–orbit coupling is left out, which can move the gradients at and beside Sb and Te. In our tests it moved some heavy elements' by next to nothing, and Bi's in Bi₂Se₃ by over half.", "The remaining notes are on the crystal's structure and ground state.", "The gap in r²SCAN+rVV10 is typically 20 to 30% too narrow, by our tests.", "With spin–orbit coupling a gap in r²SCAN+rVV10 is usually too narrow, so it needn't be nearer the real one than the gap without."], "structure": {"cell": {"a": 4.148, "c": 12.564}, "sites": [["Sb", "2b", "1/3", "2/3", 0], ["Te", "2b", "1/3", "2/3", 0.3634], ["Cl", "2a", 0, 0, 0.1337]], "relaxed_in": "r²SCAN+rVV10", "starting_structure": "a calculated one from the Alexandria database"}, "values": {"sites": {"Sb": {"isomer_shift_mm_per_s": -7.63, "quadrupole_coupling_mm_per_s": 0.94, "Vzz_1e21_V_per_m2": -2.13, "asymmetry": 0, "Vzz_axis": "along c"}}}, "ground_state": {"method": "r²SCAN+rVV10", "program": "dft", "energy_above_hull_meV_per_atom": 4, "magnetic_order": "none"}, "notes_on_the_results": {"notes": ["By Löwdin's projections, Sb's valence shell holds 1.96 s and 2.49 p electrons, of which the p orbital along the axis of Vzz holds 0.84 electrons, and the two across it 0.83 each on average. These counts move charge from anions to cations, so they compare only between sites with like neighbours, and to about 0.03 electron. In our tests an imbalance of under 0.2 electron followed the gradient poorly. In a few test crystals an s electron was worth about −19 mm/s of shift, and a p electron +1."]}, "run_times": {"this_property": ["r²SCAN+rVV10 single point with electric field gradients (6 atoms, 243 k-points): 11 s on 4 vCPUs (Intel Xeon).", "r²SCAN+rVV10 single point (6 atoms, 243 k-points): 20 s on 4 vCPUs (Intel Xeon).", "Together these used 2.1 vCPU-minutes."]}}